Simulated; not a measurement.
{"material": "In(101) on HfO₂(101) (tetragonal zirconia structure)", "family": "metal films on oxides and halides", "design": {"metal": "In(101)", "substrate": "t-HfO2(101)"}, "interface": "In(101) on HfO₂(101) (tetragonal zirconia structure)", "metal_structure": "body-centred tetragonal", "model": "A clean film on a clean face, at 0 K. It is strained to a common cell with at least six of its atoms to a layer, and never to a smaller one or a multiple of that, even where the two lattices match, so it usually meets the face at many different sites. The work of adhesion is the work to part them, or twice the metal's surface energy if that is less. The contact angle follows from it by the Young–Dupré equation.", "method": "r²SCAN+rVV10 with PAW at 450 eV, in the DFT code. The learned potential PET-MAD searched for the face's reconstruction and the film's placing, and DFT relaxed the lowest that it found, with the ceramic's lower half held and the film's outer layers rigid. There is no dipole correction. Each material's crystal and surface energy, and an insulator's band edges, were calculated once beforehand, and aren't among this design's timed runs.", "check_against_measurements": {"summary": "The work of adhesion was compared with published wetting, mostly read at second hand (Harding 1970, Ogino 1973, Li 1992, Gladkikh 2015, and others). Nearly all is of liquid drops, whose works were divided by 0.78, the median ratio of the liquids' measured tensions to the calculated surface energies. On 46 pairs, changes were 0.73 J/m² off, against 0.84 for predicting none, but changes of substrate alone were no better than predicting none, and Fe, Co and Ni on silica came out about 1 J/m² too low. So the least change is supported only for a change of metal. A single contact angle, fitted to all pairs, does better, at 0.60. Pairs that reacted in the laboratory were left out, though some are allowed here, such as Ti on MgO. The angle was not scored, and the height and the barrier are unchecked. Three pairs that were found later, on Y₂O₃ and BaTiO₃, were missed by 0.4 to 0.6 J/m², and leave those figures nearly as they are. Only 16 of the listed crystals were compared, so the rest are unchecked, as are films of Sb, Bi and compounds.", "properties": {"work of adhesion": {"bar": "missed, with an error in a change of 0.73 J/m² where at most 0.45 was allowed, and 73% of signs right where 80% were needed", "least_change_taken_as_resolved": "0.8 J/m²"}}, "failed": {"a work of adhesion's change between two substrates": "an error in a change of 0.68 J/m², against a bar of 0.45 and 0.60 for predicting no change"}}, "caution": "Some of these results are doubtful; see the notes after them.", "work_of_adhesion_J_per_m2": 0.54, "work_to_part_J_per_m2": 0.54, "work_to_part_before_sides_relax_J_per_m2": 0.68, "work_to_part_by_PET_MAD_J_per_m2": 0.29, "contact_angle_degrees": 88, "metal_surface_energy_J_per_m2": 0.52, "ceramic_surface_energy_mean_of_both_faces_J_per_m2": 1.57, "first_layer_above_highest_ceramic_atom_angstrom": 2.48, "first_layer_to_nearest_ceramic_atom": {"In–O": {"least_angstrom": 2.3, "mean_angstrom": 3.01}, "In–Hf": {"least_angstrom": 3.25, "mean_angstrom": 3.75}}, "in_the_top_angstrom_of_a_cell_of_the_bare_face": "2 O and 2 Hf", "area_angstrom2": 112.1, "film_principal_strains": [0.0107, -0.0265], "angle_as_laid_between_film_shortest_in_plane_bond_and_face_shortest_repeat_degrees": 90.0, "k_mesh": [4, 2, 1], "electron_barrier_with_HSE06_edges_eV": 1.81, "ceramic_HSE06_gap_on_its_mesh_eV": 6.36, "barrier_range_over_the_middle_atoms_eV": 0.29, "barrier_definition": "The bulk's HSE06 conduction edge, lined up on the electrostatic potential at the slab's middle atoms, less the slab's r²SCAN+rVV10 Fermi level. The range is the span of those atoms' line-ups. That span is between single sites of a thin, relaxed slab, and isn't the mean's error. In 173 test designs the innermost atoms alone moved the mean by at most about 0.25 eV.", "bulk_HSE06_and_r2SCAN_edges_seconds_on_16_CPUs": 11, "structure_relaxed_by_PET_MAD": {"cell_angstrom": [[-6.285, 0.0, 0.0], [0.0, -17.843, 0.0], [0.0, 0.0, 29.653]], "elements": ["O", "O", "O", "O", "O", "O", "O", "O", "O", "O", "Hf", "Hf", "Hf", "Hf", "Hf", "Hf", "Hf", "Hf", "Hf", "Hf", "O", "O", "O", "O", "O", "O", "O", "O", "O", "O", "O", "O", "O", "O", "O", "O", "O", "O", "O", "O", "Hf", "Hf", "Hf", "Hf", "Hf", "Hf", "Hf", "Hf", "Hf", "Hf", "O", "O", "O", "O", "O", "O", "O", "O", "O", "O", "O", "O", "O", "O", "O", "O", "O", "O", "O", "O", "Hf", "Hf", "Hf", "Hf", "Hf", "Hf", "Hf", "Hf", "Hf", "Hf", "O", "O", "O", "O", "O", "O", "O", "O", "O", "O", "In", "In", "In", "In", "In", "In", "In", "In", "In", "In", "In", "In", "In", "In", "In", "In", "In", "In", "In", "In", "In", "In", "In", "In", "In", "In", "In", "In", "In", "In", "In", "In", "In", "In", "In", "In", "In", "In", "In", "In", "In", "In", "In", "In", "In", "In", "In", "In"], "positions_angstrom": [[-1.037, -12.677, 5.5], [-1.037, -9.108, 5.5], [-1.037, -5.54, 5.5], [-1.037, -1.971, 5.5], [-1.037, -16.245, 5.5], [-4.501, -14.319, 5.749], [-4.501, -10.75, 5.749], [-4.501, -7.182, 5.749], [-4.501, -3.613, 5.749], [-4.501, -0.045, 5.749], [-2.248, -14.212, 6.448], [-2.248, -10.643, 6.448], [-2.248, -7.074, 6.448], [-2.248, -3.506, 6.448], [-2.248, -17.78, 6.448], [-5.469, -12.555, 6.359], [-5.469, -8.986, 6.359], [-5.469, -5.418, 6.359], [-5.469, -1.849, 6.359], [-5.469, -16.124, 6.359], [-3.081, -12.484, 7.045], [-3.081, -8.916, 7.045], [-3.081, -5.347, 7.045], [-3.081, -1.778, 7.045], [-3.081, -16.053, 7.045], [-0.379, -14.399, 7.266], [-0.379, -10.83, 7.266], [-0.379, -7.262, 7.266], [-0.379, -3.693, 7.266], [-0.379, -0.125, 7.266], [-5.237, -12.607, 8.417], [-5.237, -9.038, 8.417], [-5.237, -5.47, 8.417], [-5.237, -1.901, 8.417], [-5.237, -16.176, 8.417], [-2.503, -14.274, 8.719], [-2.503, -10.706, 8.719], [-2.503, -7.137, 8.719], [-2.503, -3.569, 8.719], [-2.503, 0.0, 8.719], [-0.207, -14.274, 9.303], [-0.207, -10.706, 9.303], [-0.207, -7.137, 9.303], [-0.207, -3.569, 9.303], [-0.207, 0.0, 9.303], [-3.35, -12.49, 9.303], [-3.35, -8.922, 9.303], [-3.35, -5.353, 9.303], [-3.35, -1.784, 9.303], [-3.35, -16.059, 9.303], [-1.105, -12.501, 9.968], [-1.064, -8.963, 9.996], [-1.075, -5.374, 9.973], [-1.066, -1.784, 9.982], [-1.049, -16.042, 9.996], [-4.582, -14.414, 10.196], [-4.59, -10.768, 10.192], [-4.634, -7.231, 10.201], [-4.638, -3.686, 10.2], [-4.642, -0.107, 10.217], [-3.242, -12.566, 11.365], [-3.191, -8.934, 11.396], [-3.217, -5.44, 11.376], [-3.22, -1.917, 11.36], [-3.156, -16.224, 11.416], [-0.324, -14.21, 11.643], [-0.346, -10.779, 11.664], [-0.476, -7.181, 11.669], [-0.486, -3.599, 11.657], [-0.51, -17.839, 11.716], [-4.376, -14.334, 12.242], [-4.4, -10.713, 12.241], [-4.45, -7.169, 12.246], [-4.475, -3.621, 12.242], [-4.462, -0.072, 12.263], [-1.398, -12.487, 12.176], [-1.291, -9.018, 12.18], [-1.337, -5.389, 12.178], [-1.351, -1.788, 12.191], [-1.241, -15.939, 12.163], [-5.172, -12.527, 13.071], [-5.331, -8.957, 12.906], [-5.368, -5.395, 12.902], [-5.379, -1.843, 12.886], [-5.331, -16.084, 12.888], [-2.438, -14.335, 13.052], [-2.466, -10.766, 13.054], [-2.569, -7.14, 13.234], [-2.574, -3.692, 13.211], [-2.659, -0.333, 13.283], [-5.258, -12.563, 15.473], [-8.374, -12.746, 15.956], [-7.552, -15.773, 16.157], [-5.858, -18.552, 16.087], [-4.432, -15.548, 16.081], [-9.041, -18.435, 15.553], [-8.759, -21.527, 15.53], [-5.752, -24.69, 16.088], [-5.607, -21.602, 16.058], [-8.879, -24.734, 15.521], [-7.408, -27.537, 16.127], [-4.258, -27.536, 16.097], [-4.397, -13.987, 18.801], [-7.529, -14.012, 18.789], [-5.924, -17.0, 18.81], [-4.32, -20.007, 18.704], [-9.079, -17.042, 18.778], [-7.501, -20.027, 18.698], [-5.976, -22.994, 18.826], [-4.34, -25.896, 18.821], [-9.108, -22.965, 18.584], [-7.518, -25.882, 18.811], [-5.899, -28.924, 18.746], [-9.045, -28.914, 18.711], [-4.364, -12.15, 21.454], [-7.507, -12.15, 21.454], [-5.936, -15.124, 21.454], [-4.364, -18.098, 21.454], [-9.078, -15.124, 21.454], [-7.507, -18.098, 21.454], [-5.936, -21.071, 21.454], [-4.364, -24.045, 21.454], [-9.078, -21.071, 21.454], [-7.507, -24.045, 21.454], [-5.936, -27.019, 21.454], [-9.078, -27.019, 21.454], [-5.936, -13.334, 24.153], [-9.078, -13.334, 24.153], [-7.507, -16.308, 24.153], [-5.936, -19.282, 24.153], [-4.364, -16.308, 24.153], [-9.078, -19.282, 24.153], [-7.507, -22.255, 24.153], [-5.936, -25.229, 24.153], [-4.364, -22.255, 24.153], [-9.078, -25.229, 24.153], [-7.507, -28.203, 24.153], [-4.364, -28.203, 24.153]]}, "structure_relaxed_by_DFT": {"cell_angstrom": [[-6.285, 0.0, 0.0], [0.0, -17.843, 0.0], [0.0, 0.0, 29.653]], "elements": ["O", "O", "O", "O", "O", "O", "O", "O", "O", "O", "Hf", "Hf", "Hf", "Hf", "Hf", "Hf", "Hf", "Hf", "Hf", "Hf", "O", "O", "O", "O", "O", "O", "O", "O", "O", "O", "O", "O", "O", "O", "O", "O", "O", "O", "O", "O", "Hf", "Hf", "Hf", "Hf", "Hf", "Hf", "Hf", "Hf", "Hf", "Hf", "O", "O", "O", "O", "O", "O", "O", "O", "O", "O", "O", "O", "O", "O", "O", "O", "O", "O", "O", "O", "Hf", "Hf", "Hf", "Hf", "Hf", "Hf", "Hf", "Hf", "Hf", "Hf", "O", "O", "O", "O", "O", "O", "O", "O", "O", "O", "In", "In", "In", "In", "In", "In", "In", "In", "In", "In", "In", "In", "In", "In", "In", "In", "In", "In", "In", "In", "In", "In", "In", "In", "In", "In", "In", "In", "In", "In", "In", "In", "In", "In", "In", "In", "In", "In", "In", "In", "In", "In", "In", "In", "In", "In", "In", "In"], "positions_angstrom": [[-1.037, -12.677, 5.5], [-1.037, -9.108, 5.5], [-1.037, -5.54, 5.5], [-1.037, -1.971, 5.5], [-1.037, -16.245, 5.5], [-4.501, -14.319, 5.749], [-4.501, -10.75, 5.749], [-4.501, -7.182, 5.749], [-4.501, -3.613, 5.749], [-4.501, -0.045, 5.749], [-2.248, -14.212, 6.448], [-2.248, -10.643, 6.448], [-2.248, -7.074, 6.448], [-2.248, -3.506, 6.448], [-2.248, -17.78, 6.448], [-5.469, -12.555, 6.359], [-5.469, -8.986, 6.359], [-5.469, -5.418, 6.359], [-5.469, -1.849, 6.359], [-5.469, -16.124, 6.359], [-3.081, -12.484, 7.045], [-3.081, -8.916, 7.045], [-3.081, -5.347, 7.045], [-3.081, -1.778, 7.045], [-3.081, -16.053, 7.045], [-0.379, -14.399, 7.266], [-0.379, -10.83, 7.266], [-0.379, -7.262, 7.266], [-0.379, -3.693, 7.266], [-0.379, -0.125, 7.266], [-5.237, -12.607, 8.417], [-5.237, -9.038, 8.417], [-5.237, -5.47, 8.417], [-5.237, -1.901, 8.417], [-5.237, -16.176, 8.417], [-2.503, -14.274, 8.719], [-2.503, -10.706, 8.719], [-2.503, -7.137, 8.719], [-2.503, -3.569, 8.719], [-2.503, 0.0, 8.719], [-0.207, -14.274, 9.303], [-0.207, -10.706, 9.303], [-0.207, -7.137, 9.303], [-0.207, -3.569, 9.303], [-0.207, 0.0, 9.303], [-3.35, -12.49, 9.303], [-3.35, -8.922, 9.303], [-3.35, -5.353, 9.303], [-3.35, -1.784, 9.303], [-3.35, -16.059, 9.303], [-1.096, -12.501, 9.903], [-1.078, -8.948, 9.898], [-1.081, -5.37, 9.907], [-1.07, -1.784, 9.919], [-1.065, -16.053, 9.868], [-4.59, -14.397, 10.182], [-4.604, -10.762, 10.176], [-4.629, -7.225, 10.178], [-4.635, -3.69, 10.178], [-4.63, -0.114, 10.19], [-3.22, -12.544, 11.329], [-3.172, -8.936, 11.36], [-3.195, -5.448, 11.34], [-3.19, -1.946, 11.321], [-3.122, -16.241, 11.379], [-0.428, -14.25, 11.593], [-0.449, -10.738, 11.594], [-0.523, -7.181, 11.592], [-0.525, -3.595, 11.577], [-0.538, -17.819, 11.634], [-4.416, -14.3, 12.217], [-4.418, -10.729, 12.224], [-4.431, -7.178, 12.224], [-4.443, -3.621, 12.225], [-4.442, -0.051, 12.229], [-1.378, -12.473, 12.207], [-1.309, -8.976, 12.224], [-1.323, -5.37, 12.165], [-1.323, -1.763, 12.165], [-1.27, -15.949, 12.268], [-5.313, -12.512, 12.878], [-5.344, -8.951, 12.797], [-5.381, -5.399, 12.782], [-5.389, -1.841, 12.766], [-5.31, -16.084, 12.771], [-2.535, -14.296, 13.018], [-2.536, -10.789, 13.036], [-2.572, -7.171, 13.179], [-2.575, -3.732, 13.153], [-2.65, -0.355, 13.202], [-5.683, -12.74, 15.515], [-8.816, -12.821, 15.718], [-7.236, -15.687, 15.489], [-5.795, -18.57, 15.814], [-4.126, -15.645, 15.988], [-8.933, -18.466, 15.487], [-8.788, -21.554, 15.493], [-5.733, -24.806, 15.858], [-5.646, -21.668, 15.785], [-8.879, -24.76, 15.505], [-7.32, -27.68, 15.658], [-4.17, -27.726, 15.909], [-4.398, -14.006, 18.537], [-7.557, -14.239, 18.286], [-6.0, -17.0, 18.426], [-4.242, -20.146, 18.377], [-9.115, -17.204, 18.466], [-7.413, -20.09, 18.381], [-5.856, -23.085, 18.494], [-4.244, -25.995, 18.499], [-8.991, -23.064, 18.399], [-7.422, -26.019, 18.4], [-5.891, -29.018, 18.378], [-8.964, -29.01, 18.422], [-4.311, -12.044, 21.085], [-7.453, -12.044, 21.085], [-5.882, -15.017, 21.085], [-4.311, -17.991, 21.085], [-9.025, -15.017, 21.085], [-7.453, -17.991, 21.085], [-5.882, -20.965, 21.085], [-4.311, -23.939, 21.085], [-9.025, -20.965, 21.085], [-7.453, -23.939, 21.085], [-5.882, -26.913, 21.085], [-9.025, -26.913, 21.085], [-5.882, -13.227, 23.784], [-9.025, -13.227, 23.784], [-7.453, -16.201, 23.784], [-5.882, -19.175, 23.784], [-4.311, -16.201, 23.784], [-9.025, -19.175, 23.784], [-7.453, -22.149, 23.784], [-5.882, -25.123, 23.784], [-4.311, -22.149, 23.784], [-9.025, -25.123, 23.784], [-7.453, -28.097, 23.784], [-4.311, -28.097, 23.784]]}, "notes_on_the_results": {"warnings": ["The first layer's atoms have moved sideways against one another by 0.6 Å in rms, so that layer has turned or rearranged under the rest of the film, and the results are for that structure. In PET-MAD this placing takes 0.29 J/m² to part, against a median of 0.29 for all 16."]}, "run_times": ["search of a film's placings with PET-MAD (138 atoms): 103 s on 16 vCPUs (Intel Xeon).", "r²SCAN+rVV10 relaxation of a slab, 5 runs (48 to 138 atoms): 41 to 969 s each on 16 vCPUs (AMD EPYC).", "r²SCAN+rVV10 levels of a slab (138 atoms): 134 s on 16 vCPUs (AMD EPYC)."]}